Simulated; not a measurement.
{"material": "amorphous Si₇₃Al₂₇ oxynitride with 62% N", "nominal_atomic_percent": {"Al": 11.14, "N": 36.42, "O": 22.32, "Si": 30.12}, "how_its_cells_were_made": "The learned potential PET-MAD-S 1.6 cooled 6 melts of about 103 atoms (starting temperature 3800 to 4200 K) at 84 to 93 K/ps, with its pressure corrected to DFT's, to 45% of their starting temperature, and then to 300 K in a few ps. VASP, in r²SCAN+rVV10 without spin, then relaxed each glass's atoms and volume at 0 K. Springs kept the hot anions from pairing. So fast a quench leaves more disorder than a real glass has, and the composition may really crystallise or unmix.", "cell": "Number 3 of 6. One cell's values scatter about the glass's.", "atoms_in_the_cell": {"Al": 11, "N": 37, "O": 23, "Si": 31}, "structure": {"method": "A learned potential's quench, last relaxed in r²SCAN+rVV10 by our DFT code.", "cubic_cell_side_angstrom": 10.527, "positions_angstrom": {"Al": [[7.89, 4.52, 4.67], [4.82, 1.73, 6.59], [0.31, 0.32, 2.24], [10.05, 5.95, 3.36], [6.01, 9.68, 4.66], [3.77, 4.2, 4.92], [8.02, 1.45, 0.62], [9.2, 0.79, 8.16], [5.83, 5.6, 10.44], [0.26, 2.37, 10.31], [1.24, 3.0, 2.58]], "N": [[2.58, 7.98, 9.93], [2.0, 5.61, 0.81], [9.88, 3.91, 0.44], [3.93, 1.78, 0.1], [2.19, 3.94, 6.19], [5.37, 7.47, 10.19], [8.42, 6.15, 4.15], [9.4, 0.81, 10.03], [8.15, 9.83, 7.77], [2.96, 3.45, 2.34], [10.51, 9.16, 8.84], [7.28, 2.94, 10.2], [8.06, 2.09, 7.67], [7.66, 5.71, 0.28], [5.89, 5.65, 8.47], [4.65, 4.62, 0.87], [5.76, 7.77, 4.17], [0.3, 9.35, 1.0], [10.18, 9.12, 6.17], [7.27, 4.42, 6.31], [1.13, 1.7, 1.24], [3.29, 1.61, 7.55], [1.48, 2.73, 8.92], [4.51, 10.52, 4.01], [0.24, 6.2, 9.71], [1.86, 9.61, 5.02], [9.97, 9.48, 3.32], [9.04, 0.89, 4.91], [4.17, 9.88, 0.66], [8.91, 4.53, 8.5], [2.12, 0.2, 9.81], [3.77, 5.56, 3.54], [2.19, 10.41, 2.47], [0.6, 1.26, 6.69], [5.92, 0.67, 8.91], [4.72, 2.59, 4.98], [9.86, 6.77, 1.67]], "O": [[7.92, 3.16, 3.65], [8.89, 1.26, 2.19], [5.3, 2.21, 2.28], [5.6, 3.06, 7.79], [2.12, 9.4, 7.53], [0.28, 5.7, 7.03], [5.79, 8.54, 7.66], [6.71, 0.81, 3.84], [5.88, 0.14, 6.33], [6.64, 0.45, 0.87], [7.8, 8.93, 4.72], [0.8, 7.3, 3.62], [8.88, 7.16, 7.82], [4.06, 7.35, 1.78], [7.47, 7.76, 2.2], [3.23, 8.18, 3.91], [2.56, 5.79, 8.35], [4.64, 5.12, 6.16], [2.2, 6.76, 5.87], [0.65, 2.14, 4.02], [9.61, 3.4, 5.87], [0.39, 4.61, 2.72], [8.48, 8.49, 10.49]], "Si": [[4.4, 7.12, 3.39], [9.85, 5.92, 8.32], [2.62, 0.47, 0.93], [10.29, 1.97, 5.34], [5.65, 7.27, 8.6], [1.12, 10.07, 6.44], [4.04, 8.23, 0.39], [1.72, 9.26, 9.11], [2.8, 1.63, 9.19], [8.41, 4.28, 10.17], [0.02, 8.3, 2.28], [8.15, 1.58, 3.61], [1.89, 2.58, 7.24], [6.74, 2.23, 8.74], [5.27, 0.45, 0.05], [9.72, 9.58, 10.31], [9.29, 9.71, 4.8], [3.0, 9.93, 3.79], [1.88, 5.48, 6.88], [4.25, 3.02, 1.33], [5.81, 4.66, 7.11], [9.37, 8.68, 7.63], [8.5, 3.62, 7.13], [7.39, 7.47, 3.8], [0.26, 5.36, 0.81], [5.16, 1.54, 3.75], [8.29, 7.15, 0.92], [6.49, 10.04, 7.74], [1.95, 6.38, 9.77], [3.3, 5.09, 1.91], [1.85, 7.89, 4.8]]}}, "density": {"method": "The volume that VASP's r²SCAN+rVV10 gave after the learned potential's quench.", "known_error": "It was 4% from the measured density (root mean square) in 45 oxide glasses and dense films.", "g_per_cm3": 2.92}, "thermal_conductivity": {"method": "Calculated by the harmonic theory of Allen and Feldman, in r²SCAN+rVV10 without spin, by our plane-wave PAW DFT code. That relaxed the cell's atoms again at its volume, to 0.003 eV/Å, and found its force constants by perturbation theory, at 500 eV and Γ. They were interpolated to 4×4×4 wavevectors, with the long-ranged forces of the Born charges. A mode's diffusivity sums its couplings to the others by the heat flux, and we gave that sum's delta function a Gaussian's standard deviation of 1.6 meV, which is four spacings of the lower half of the modes. The modes have Bose–Einstein statistics, and the structure is frozen at every temperature. Anharmonicity, the long free paths of sound waves, any electrons' heat and a film's interfaces are left out.", "known_error": "It usually reads low, and it failed its check on films. For about 55 bulk oxide glasses at room temperature, it gave a median 0.8 of the measured value, and 0.65 to 1.1 for eight in ten. About a quarter of those were measured as diffusivities, which we multiplied by our own heat capacities. For 19 oxide and nitride films the median was 0.8 too, but that range was 0.5 to 1.6, and it predicted the changes between one laboratory's films no better than assuming none. In–Zn and In–Ga–Zn oxides read 0.45 to 0.75, and no oxide of Hf or Zr could be checked. Other temperatures are nearly unchecked, and the cold values can be much lower still, as Si₃N₄'s was at 100 K.", "cautions": ["Some of these results are doubtful; see the notes after them."], "at_300_k_w_per_m_k": 1.3, "along_x_y_and_z_at_300_k_w_per_m_k": [1.16, 1.42, 1.31], "by_temperature_w_per_m_k": {"100 K": 0.498, "150 K": 0.79, "200 K": 1.01, "250 K": 1.17, "300 K": 1.3, "400 K": 1.46, "500 K": 1.56, "600 K": 1.62}, "notes_on_the_results": {"cautions": ["In this cell, halving or doubling the Gaussian changes the value at 100 K by 10%."]}}, "dielectric_response": {"method": "Perturbation theory in r²SCAN+rVV10 by our DFT code, on a shifted 2×2×2 mesh, with the ions' part from the harmonic modes at Γ. One soft mode can dominate that part in a cell.", "known_error": "These weren't themselves checked against measurements. In 356 oxide cells both constants were a median 2% above those of a method in VASP, whose static constant erred by about 25% against measured oxides. That one was 1.6 to 1.8 times too high for five of nine films with much La or Zr, and only 0.4 to 0.6 of the four highest measured constants, those of Nb₂O₅, SrTa₂O₆, LaLuO₃ and a bismuth borate.", "electronic_dielectric_constant": 3.49, "static_dielectric_constant": 8.5, "mean_born_charges_e": {"Al": 2.8, "N": -2.29, "O": -1.99, "Si": 3.22}}, "run_times": ["r²SCAN+rVV10 relaxation, perturbation theory with a field and Allen–Feldman sums in our DFT code (102 atoms): 383 s on 16 vCPUs (AMD EPYC)."]}